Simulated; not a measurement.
{"formula": "KCN", "space_group": "Cc", "property": "band gap", "method": {"name": "HSE06, without phonons or spin–orbit coupling, but for the values that name the coupling", "program": "dft"}, "notes": ["HSE06's band edges were sought on its k-mesh, at points where the ground state's bands lie at or near their edges, and where its own levels pointed to a narrower gap. So a place that symmetry doesn't fix is usually taken from those bands, and is only rough.", "Coordinates of k are in the reciprocal axes of the conventional cell."], "values": {"band_gap_eV": 6.8, "gap_type": "indirect", "valence_top_at": "near k = (0, 0.48, 0)", "conduction_bottom_at": "zone-boundary point k = (1, 0, 0)", "least_direct_gap_eV": 6.9, "least_direct_gap_at": "zone-boundary point k = (1, 0, 0)", "band_gap_with_spin_orbit_eV": 6.8}, "structure": {"cell": {"a": 7.413, "b": 4.648, "c": 8.294, "beta": 108.94}, "sites": [["K", "4a", 0, 0.1926, 0], ["C", "4a", 0.2288, 0.3247, 0.7086], ["N", "4a", 0.2666, 0.146, 0.8134]], "relaxed_in": "r²SCAN", "starting_structure": "a calculated one from the Materials Project"}, "ground_state": {"method": "r²SCAN", "program": "dft", "energy_above_hull_meV_per_atom": 123, "band_gap_eV": 5.6, "magnetic_order": "none"}, "notes_on_the_results": {"notes": ["Spin–orbit coupling doesn't change the gap in r²SCAN on this structure, and so is taken not to change HSE06's."], "on_the_method": {"known_error": "In our tests on 19 crystals other than halides to which it gave over 6 eV, HSE06 missed the measured gap, mostly an edge of absorption, by 0.65 eV on average, and was usually too narrow."}}, "run_times": {"this_property": ["HSE06 single point with band energies (6 atoms, 42 k-points, bands at 5 k-points): 13 s on 16 vCPUs (AMD EPYC).", "r²SCAN+SOC single point with band energies (6 atoms, 72 k-points, with a search for the band edges over many further k-points): 10 s on 16 vCPUs (AMD EPYC).", "Together these used 6.1 vCPU-minutes.", "Of these, the runs added for a study of the band edges with spin–orbit coupling (methods run: r²SCAN+SOC) used 2.7 vCPU-minutes.", "A calculation may also rest on runs that weren't added for it."]}}